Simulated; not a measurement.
{"formula": "BaAu2GeTe2Se2", "space_group": "C2", "property": "Bader charges", "method": {"name": "r²SCAN+rVV10, with Bader's analysis of the density", "program": "our DFT code", "known_error": "In our tests on over 100 crystals, our DFT code's and VASP's mean charges of an element differed by 0.01 e in the median, and by about 0.3 e at most, in perchlorates, where our DFT code's match a calculation with all the electrons."}, "notes": ["Sites are numbered by element in the order of the structure's list, and are given only where an element's atoms differ by 0.05 e or more.", "A Bader charge is not an oxidation state: in a salt it's usually smaller, and in an alloy it also counts how the atoms share the space.", "Our own script averages the atoms' charges, and gives any maximum of the density on a bond between two like atoms of a non-metal or metalloid to those atoms.", "The values leave out spin–orbit coupling.", "The remaining notes are on the crystal's structure and ground state.", "Without spin–orbit coupling, a narrow gap in r²SCAN+rVV10 of a compound of Sb, Te, Hg or Tl can be too wide as well as too narrow."], "values": {"mean_charges_e": {"Ba": 1.5, "Au": -0.15, "Ge": 0.71, "Te": -0.32, "Se": -0.64}, "charges_of_unlike_sites_e": {"Au1": -0.06, "Au2": -0.24}, "mean_basin_volumes_Å3": {"Ba": 29.4, "Au": 27.8, "Ge": 17.5, "Te": 37.4, "Se": 32.0}}, "structure": {"cell": {"a": 10.39, "b": 8.583, "c": 6.995, "beta": 129.26}, "sites": [["Ba", "2a", 0, 0, 0], ["Au", "2b", 0, 0.3352, 0.5], ["Au", "2b", 0, 0.6757, 0.5], ["Ge", "2a", 0, 0.4833, 0], ["Te", "4c", 0.193, 0.6616, 0.3841], ["Se", "4c", 0.1696, 0.3262, 0.9554]], "relaxed_in": "r²SCAN+rVV10", "starting_structure": "a calculated one from the Open Quantum Materials Database"}, "ground_state": {"method": "r²SCAN+rVV10", "program": "our DFT code", "energy_above_hull_meV_per_atom": 83, "magnetic_order": "none"}, "run_times": {"this_property": ["Our DFT code, r²SCAN+rVV10 single point with Bader charges (8 atoms, 180 k-points): 56 s on 4 vCPUs (AMD EPYC)."]}}